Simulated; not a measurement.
{"formula": "C6H16Cl2N2", "space_group": "P2_1/c", "property": "lattice thermal conductivity", "of": {"temperature_K": 600}, "method": {"name": "the phonons' Boltzmann equation with three-phonon, four-phonon and isotope scattering, and wave-like tunnelling between branches, on forces from r²SCAN+rVV10", "program": "The DFT code, phono3py 4.13 and FourPhonon 1.3, with our own scripts for the force constants", "known_error": "In our tests near 300 K, some in PBEsol, crystals that were too anharmonic for this method or had imaginary modes came out at 0.3 to 4 times the measured value."}, "notes": ["An element's sites are numbered in the order in which the structure lists them.", "Wavevectors q are in the reciprocal axes of the conventional cell.", "The remaining notes are on the crystal's structure and ground state.", "In a crystal of molecules, the gap in r²SCAN+rVV10 was typically 35 to 45% narrower than by G₀W₀ in our tests."], "caution": "Some of these results are doubtful; see the notes after them.", "values": {"conductivity_W_per_m_K": null}, "structure": {"cell": {"a": 5.194, "b": 14.756, "c": 7.364, "beta": 123.01}, "sites": [["C", "4e", 0.1667, 0.0847, 0.0888], ["C", "4e", 0.1821, 0.5824, 0.5362], ["C", "4e", 0.3059, 0.5052, 0.7004], ["H", "4e", 0.2021, 0.2213, 0.1816], ["H", "4e", 0.2069, 0.1493, 0.3573], ["H", "4e", 0.2372, 0.1019, -0.0226], ["H", "4e", 0.2507, 0.5728, 0.4205], ["H", "4e", 0.2448, 0.5179, 0.8192], ["H", "4e", 0.2782, 0.6468, 0.6191], ["H", "4e", 0.5227, 0.1596, 0.3473], ["H", "4e", 0.4436, 0.0031, 0.7121], ["N", "4e", 0.284, 0.1583, 0.2543], ["Cl", "4e", 0.0095, 0.1517, 0.5438]], "relaxed_in": "r²SCAN+rVV10", "starting_structure": "a measured one from the Crystallography Open Database"}, "ground_state": {"method": "r²SCAN+rVV10", "program": "dft", "energy_above_hull_meV_per_atom": 62, "magnetic_order": "none"}, "notes_on_the_results": {"notes": ["The conductivity isn't settled, since the calculation gives its phonons a mean width of 27.1% of their frequencies, counting none as over 100%, which is too wide for the method, whose limit is 8%. That width may be the method's error, since the crystal has stiff bonds, with phonons up to 3131 cm⁻¹, and where such bonds swing, as in a molecular ion, this method can overstate four-phonon scattering. Without four-phonon scattering, whose calculated rates are unsure once they are so high, the mean width would be 5.9%. The fitted force constants give no imaginary phonon.", "Much of the heat would pass by tunnelling between modes, which this method overestimates in a crystal of weakly bound layers, chains or molecules. The solution itself came to 3.39 W/(m K), as a mean over directions. That and the figures below may be far off, and count as no values. In our tests, crystals that were too anharmonic mostly came out at 0.4 to 0.9 times their measured conductivities, but CuI at 4 times. The force constants were fitted to the forces in 70 randomly displaced supercells, with Born charges found by perturbation theory with r²SCAN.", "By direction, the solution came to 4.11 W/(m K) along a, 2.61 along b and 4.91 along c, and its principal values are 2.34, 2.61 and 5.21. The lowest lies 19° from the normal to b and c. The lowest isn't settled, since much of it is tunnelling between modes, which this method overestimates across weakly bound layers or chains. The middle principal value, 2.61, may be too high, since 96% of it is tunnelling between modes, which this method overestimates across weakly bound chains or molecules.", "The heat capacity is 2.48 MJ/(m³ K). In displacements as large as classical thermal motion's, the cubic forces are 18% of the harmonic ones. The strongest bonds set that figure, which says little of a loosely held atom. Over all the modes, most of which carry little heat, the phonons' widths are on average 27.1% of their frequencies, and would be 5.9% without four-phonon scattering. Four-phonon collisions make 28% of the scattering of those that carry the heat.", "Half of the heat is carried by phonons below 48 cm⁻¹, and nine tenths below 139, in a spectrum that reaches 3131 and whose widest gap runs from 1655 to 2997. Half is carried by free paths of over 1.7 nm, in modes that hold 0.66% of the heat capacity. Half is carried by phonons that are faster than 1.8 km/s, and half by those that live longer than 0.90 ps. These medians follow whichever modes still carry the heat, so more scattering can raise them.", "By frequency, in steps of 20 cm⁻¹ from zero, the shares of the heat are 11, 28, 31, 10, 1, 2, 6, 3, 1 and 1%, with 4% above 200. By branch, counted from the lowest at each wavevector, the first 6 carry 13, 26, 3, 10, 12 and 7%, and the other 150 together 28%.", "These are the 8 modes with the largest shares of the heat on this mesh of 75 wavevectors, each with its number of equivalent wavevectors, its frequency, speed and lifetime, and their joint share: branch 2 at q = (0, 1/3, 0), ×2, 16 cm⁻¹, 2.1 km/s, 7.1 ps, 8.3%; branch 5 at q = (1/5, 1/3, −1/5), ×4, 56 cm⁻¹, 2.3 km/s, 1.4 ps, 5.7%; branch 2 at q = (0, 0, 1/5), ×2, 24 cm⁻¹, 2.2 km/s, 2.8 ps, 5.5%; branch 4 at q = (0, 0, 1/5), ×2, 46 cm⁻¹, 3.5 km/s, 0.92 ps, 4.6%; branch 6 at q = (1/5, 0, −1/5), ×2, 54 cm⁻¹, 3.0 km/s, 1.0 ps, 4.5%; branch 5 at q = (0, 1/3, 1/5), ×4, 53 cm⁻¹, 2.9 km/s, 0.71 ps, 4.0%; branch 1 at q = (1/5, 1/3, −1/5), ×4, 23 cm⁻¹, 1.8 km/s, 1.5 ps, 3.7%; branch 2 at q = (0, 1/3, 1/5), ×4, 29 cm⁻¹, 1.8 km/s, 1.7 ps, 3.7%. The modes nearest Γ also stand for the longer waves that the mesh misses, so their shares, and those of the lowest frequencies, depend on the mesh. The four-phonon rates are sampled at random, so the lifetime and share of a mode that is scattered mostly that way can be far off.", "It would be 3% higher without four-phonon scattering, the same with one isotope of each element, and the same by relaxation times, which treat every collision as resisting the flow. Tunnelling between modes gives 97% of it, or 3.3 W/(m K), which is left out of the shares of the heat above. In grains of 100 nm, whose walls scatter every phonon, it is 3.38 W/(m K), or 100% as much. That includes 3.3 W/(m K) of tunnelling, which was calculated again with the walls' scattering added to the modes' widths. Of the heat in those grains, tunnelling aside, half is carried below 50 cm⁻¹ and nine tenths below 141, and the lowest three branches carry 42%. Tunnelling isn't calculated again for the mean values without four-phonon scattering and with one isotope of each element, but is held at 3.3 W/(m K).", "By the fitted force constants, the lowest optical mode at Γ is 31 cm⁻¹, moving the atoms mostly along a, with 42% of its kinetic energy on C (15% on C3 and 14% on C2), 36% on Cl and 13% on N; and the lowest mode of the waves that double the cell, at q = (0, 1/2, 0), is 16 cm⁻¹, moving the atoms mostly along c, with 38% of its kinetic energy on Cl, 38% on C (13% on C2 and 12% on C1) and 15% on N. Under 40 cm⁻¹ the fit can be off by tens of cm⁻¹, and can hide a weak instability. A mode can be low because its atoms are heavy, so these shares needn't show which atom is held most loosely.", "At 600 K its phonons are strongly damped. Heat then also shifts their frequencies, which is left out, and can change the value by a third or more. The widths and the four-phonon share may be too high, and the conductivity too low, since the crystal has stiff bonds, with phonons up to 3131 cm⁻¹, and where such bonds swing, as in a molecular ion, this method can overstate four-phonon scattering. Hydrogen's zero-point motion is large, and its effect on the force constants is left out. In our test, r²SCAN gave LiH 1.5 times its measured conductivity, and NaH 3 times a pressed pellet's.", "In its harmonic spectrum, by frozen waves, a mode at Γ or on the zone's boundary is too soft, beside the calculation's noise, to be sure of its frequency or that it's real."]}, "run_times": {"this_property": ["Drawing of randomly displaced supercells: 8 s on 4 vCPUs (AMD EPYC).", "r²SCAN+rVV10 single point, 74 runs: from 9 s (156 atoms, 2 k-points) to 44 s (260 atoms, 6 k-points) on 16 vCPUs (Intel Xeon), summing to 20 min.", "r²SCAN DFPT permittivity and Born charges with their ground state (52 atoms, 20 k-points, further k-points of its own for the field's response): 23 s on 16 vCPUs (Intel Xeon).", "phono3py and FourPhonon, phonon Boltzmann transport with three-phonon scattering and randomly sampled four-phonon processes, after a fit of force constants to given forces (52 atoms, 75 three-phonon q-points): 26 min on 16 vCPUs (AMD EPYC).", "Together these used 13 vCPU-hours."]}}